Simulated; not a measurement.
{"formula": "Ca4Ti3SnSi4O20", "space_group": "P-1", "property": "large polarons", "method": {"name": "r²SCAN, by Fröhlich's model and Feynman's solution of it, from the band masses, the Born charges and the vibrations at Γ", "program": "dft", "known_error": "In our tests on six simple semiconductors and halides, the electrons' coupling lay within 20% of the value that follows from measurements in five (listed by Devreese, arXiv:cond-mat/0004497) and was half of it in CuCl (whose measured phonon we took from memory), and holes, edges of d or f bands and compounds of Pb, Bi or Po weren't tested."}, "notes": ["Spin–orbit coupling is left out. Where an edge is made of the levels of Sn, other than s levels, it can change that carrier's mass severalfold, and the other values change with the mass.", "Masses are in electron masses, at the polar phonons' energy from each band edge, and α is the Fröhlich coupling. The model leaves out short-range forces, which can trap a carrier whatever its α.", "The remaining notes are on the crystal's structure and ground state.", "In a wide-gap oxide of Ti, V, Nb, Ta, Mo or W, the gap in r²SCAN is typically 0 to 15% below the measured edge of absorption, by our tests."], "values": {"electron_frohlich_coupling": null, "electron_polaron_binding_meV": null, "electron_polaron_mass_m_e": null, "hole_frohlich_coupling": 6.66, "hole_polaron_binding_meV": null, "hole_polaron_mass_m_e": null, "mean_longitudinal_polar_phonon_meV": 74}, "structure": {"cell": {"a": 5.46, "b": 5.493, "c": 13.005, "alpha": 92.21, "beta": 92.6, "gamma": 105.9}, "sites": [["Ca", "2i", 0.0366, 0.7052, 0.3649], ["Ca", "2i", 0.4607, 0.8037, 0.1268], ["Ti", "1a", 0, 0, 0], ["Ti", "2i", 0.247, 0.2538, 0.2472], ["Sn", "1h", 0.5, 0.5, 0.5], ["Si", "2i", 0.1955, 0.5544, 0.8776], ["Si", "2i", 0.3055, 0.9402, 0.6282], ["O", "2i", 0.0811, 0.5077, 0.1875], ["O", "2i", 0.0941, 0.9534, 0.712], ["O", "2i", 0.1953, 0.055, 0.1243], ["O", "2i", 0.2078, 0.33, 0.9547], ["O", "2i", 0.2369, 0.6677, 0.5626], ["O", "2i", 0.2544, 0.8259, 0.9439], ["O", "2i", 0.2846, 0.1578, 0.549], ["O", "2i", 0.291, 0.4467, 0.3695], ["O", "2i", 0.414, 0.546, 0.7965], ["O", "2i", 0.415, 1.0003, 0.3092]], "relaxed_in": "r²SCAN", "starting_structure": "a calculated one from the Materials Project"}, "ground_state": {"method": "r²SCAN", "program": "dft", "energy_above_hull_meV_per_atom": 1, "magnetic_order": "none"}, "notes_on_the_results": {"notes": ["ε∞ is 3.82 and ε₀ is 20.5, and 1/ε∞ − 1/ε₀, as a mean over directions, is 0.210. The longitudinal polar modes that screen most lie between 40 and 125 meV. One mean stands for them only roughly.", "Electrons: by our interpolation, one of their bands is flat, or curves the other way, in some direction, so no mass is given, and the model isn't applied.", "Holes: the conductivity mass is 5.4, and α uses ⟨√m⟩² = 5.1. Summed over the polar modes, α is 6.66, and with a mean phonon of 74 meV the length √(ħ/2mω) is 3.2 Å. The polaron is bound by 562 meV, and its mass is 80. With the band's anisotropy, the coupling adds to the polaron's mass, to first order, as α = 8.00 would in a round band. By direction and band, the masses run from about 2.1 to 12 or more, so one mass stands for them only roughly. The polaron's binding and mass count as no value, since so strongly coupled a carrier may well trap itself and hop, which a large polaron's model doesn't describe. Many carriers would lie further from the edge than the band was followed, so the conductivity mass and the polaron's mass are rough.", "Each band within 0.12 eV of an edge is calculated out to 0.4 Å⁻¹ from it, and interpolated smoothly between the calculated directions. The conductivity mass is from the carriers' mean squared speed in those bands, by Boltzmann's weights. Their kT is set to two fifths of the phonons' energy, so that a parabolic band's current would be carried at that energy.", "For the coupling and the range of masses, a band is taken as a parabola in each direction, which understates α and the polaron's mass where it flattens further out. Where it doesn't reach the phonons' energy, the parabola is fitted where it comes nearest to that, and is rough. In the coupling, a split-off band counts by its Boltzmann factor at 300 K, or is left out if it's over 0.04 eV away and flat in some direction. A polaron's mass is the conductivity mass times the factor that Feynman's whole solution gives for the ellipsoid that best fits its band."]}, "run_times": {"this_property": ["r²SCAN DFPT Γ-point phonons, permittivity and Born charges with their ground state (32 atoms, 30 k-points, further k-points of its own for the field's response): 2.4 min on 16 vCPUs (Intel Xeon).", "r²SCAN single point with band energies, 5 runs (32 atoms, 30 k-points): from 13 s (bands at 44 k-points) to 63 s (bands at 189 k-points) on 16 vCPUs (Intel Xeon), summing to 2.9 min.", "Together these used 85 vCPU-minutes."]}}